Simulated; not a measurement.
{"material": "amorphous SiO₂/largely crystalline HfO₂ with an oxide layer of 75% Nd and 25% Dy", "family": "dipole layers between amorphous silica and largely crystalline hafnia", "design": {"dopant": "Dy", "codopant": "Nd", "share": 75}, "added_cations_1e14_per_cm2": {"Dy": 1.81, "Nd": 5.44}, "method": "Learned potentials made this structure. NEP89 quenched the two films, and PET-MAD relaxed them, and then, with every mass set to 25 u, melted the middle of the stack at 5000 K, held it at 3200 K for 4.5 ps, cooled it to 1400 K in 9 ps and then to 100 K, and relaxed it. r²SCAN in our DFT code at 500 eV (PAW, Γ point, dipole correction) then relaxed it for up to 12 steps, towards 0.12 eV/Å. Atoms tagged 0 stayed where the potentials put them, and those tagged 2 moved as one body. The undoped stacks' and crystalline oxides' values were calculated beforehand in our DFT code, with the same PAW files. A threshold shift is the vacuum step of a blank, which is the same stack with a layer of HfO₂, less this stack's. The learned potential is poor for open 4f shells, so it melted Y in place of Dy, and only the DFT relaxation tells the two apart. There Dy is trivalent, with its 4f electrons held in the core, so their levels are left out of the gap. The learned potential is poor for open 4f shells, so it melted La in place of Nd, and only the DFT relaxation tells the two apart. There Nd is trivalent, with its 4f electrons held in the core, so their levels are left out of the gap.", "check_against_measurements": "This method missed its check: for six elements, differences between mean shifts were 0.32 V off, where 0.25 was allowed and predicting no change gives 0.44. That supports a large change's direction, and not its size. The other quantities are unchecked. Measured with Dy alone, in other stacks: about −0.25 V from a 1 nm cap, of which an unknown share reached the interface (Van Elshocht et al., Journal of Vacuum Science and Technology B 27, 209, 2009). No measured shift was compared for Nd.", "limits": "There is no silicon channel, gate metal or fixed charge, and the layer was put at the interface by hand. The potentials have no explicit long-range electrostatics. PET-MAD's energies favour large dipoles more than r²SCAN's do, so it probably exaggerates differences between layers. The slab's free faces can set its gap. The melt's height is fixed by an assumed volume for each oxide, which the added thickness mostly repeats.", "note": "This is one small glass. Its step scatters from glass to glass by 0.6 to 1.2 V, depending on the layer, so only the mean of many is a prediction. A state's shares are as our DFT code divides it among the atoms, and another division would give other shares.", "caution": "Some of these results are doubtful; see the notes after them.", "zero_of_the_shifts": "The blank only adds HfO₂ to HfO₂, which should shift nothing, yet its vacuum step lies 0.26 ± 0.05 V from that of the stack with no layer, for an unknown cause. So the zero of these shifts is unsure by about that much, and those from the blank were mostly more negative than the measured ones.", "threshold_shift_of_all_cells_V": {"mean": -0.584, "standard_error": 0.072, "cells": 128, "mean_from_the_stack_with_no_layer": -0.319}, "r2SCAN": {"vacuum_step_hafnia_less_silica_eV": -0.592, "slab_gap_eV": 4.354, "highest_filled_state_shares": {"O": 0.93, "Si": 0.0, "Hf": 0.02, "Nd": 0.03, "Dy": 0.02}, "lowest_empty_state_shares": {"O": 0.39, "Si": 0.0, "Hf": 0.6, "Nd": 0.0, "Dy": 0.0}, "threshold_shift_V": -1.304, "largest_force_left_eV_per_angstrom": 0.042, "dopants": {"Dy": {"effective_coordination_number": 5.69, "oxygen_bond_angstrom": 2.278, "share_of_its_oxygens_on_Si": 0.27, "share_of_its_oxygens_on_Hf": 0.73}, "Nd": {"effective_coordination_number": 5.61, "oxygen_bond_angstrom": 2.42, "share_of_its_oxygens_on_Si": 0.65, "share_of_its_oxygens_on_Hf": 0.42}}, "Si_O_Si_bridges": 39, "oxygens_on_one_Si": 18, "O_O_bonds": 0}, "structure_from_the_learned_potentials": {"cell_angstrom": [10.5, 10.5, 29.0], "elements": "O O O O Si Si O Si Si Si Si O O Si O O O O Si O O O Si O O O Si Si O Si Si Si Si O O O O Si O O O Si O Si O O O O Si O O O O O O Si Si O Si O O O O O Si O O O O Si O O Hf O O O O O O O O O O O O O O Hf O Hf O Hf O O Hf O O O O O Hf Hf O Hf O O O O O Hf O Hf Hf Hf O Hf O Hf O Hf O O O O O O Hf Hf Hf O Hf O O O Hf Hf Hf O O O O Hf Hf O O O O O Nd O Nd Nd O Dy O Nd O O Nd Dy O O Nd O", "tags": "11100110101111110100100100100100010101110111101110000011010011101010010111211112112221122211221212112121222222211222121212121112221211212112111211111111111111111111", "positions_angstrom": [[10.499, 9.544, 9.43], [6.369, 8.804, 12.182], [3.816, 2.879, 11.452], [1.158, 9.436, 7.078], [10.282, 9.322, 7.885], [8.058, 6.148, 11.65], [3.894, 9.578, 12.561], [3.871, 9.848, 6.393], [1.715, 2.057, 14.744], [7.702, 5.45, 6.344], [3.73, 0.171, 9.307], [4.93, 10.07, 10.194], [7.26, 6.522, 13.036], [0.408, 7.385, 14.439], [6.065, 0.84, 12.037], [10.269, 4.531, 9.113], [6.388, 6.367, 6.145], [0.041, 0.967, 11.28], [8.786, 3.986, 8.737], [4.925, 8.612, 6.223], [1.546, 4.147, 11.046], [4.45, 1.598, 8.714], [5.206, 7.167, 6.906], [1.193, 9.616, 16.52], [5.641, 7.363, 8.471], [8.546, 9.056, 5.305], [5.223, 9.925, 11.804], [4.771, 2.083, 7.201], [7.656, 3.997, 5.61], [1.164, 5.048, 9.739], [1.164, 9.407, 5.467], [3.706, 4.853, 7.801], [9.131, 0.048, 5.708], [4.915, 4.89, 8.975], [3.899, 6.18, 6.865], [8.114, 3.278, 10.021], [9.299, 10.493, 7.337], [0.144, 7.441, 11.426], [5.357, 1.566, 14.429], [4.988, 7.345, 14.049], [9.624, 7.906, 7.424], [2.156, 9.644, 15.253], [4.354, 6.836, 10.691], [2.7, 3.734, 12.224], [6.899, 3.08, 12.829], [0.422, 7.996, 5.059], [2.324, 0.255, 10.094], [6.847, 5.888, 10.52], [5.471, 6.334, 9.715], [3.931, 3.467, 6.969], [6.352, 2.299, 7.069], [4.395, 0.877, 6.158], [0.125, 0.099, 5.001], [2.744, 9.601, 5.208], [8.041, 1.022, 13.947], [0.841, 10.266, 10.629], [9.46, 7.758, 5.788], [3.347, 4.985, 12.986], [7.792, 2.586, 6.415], [8.871, 6.288, 5.568], [9.042, 7.397, 11.184], [0.981, 6.583, 10.3], [0.546, 6.794, 12.874], [8.246, 1.367, 5.426], [6.611, 1.578, 13.433], [8.867, 2.793, 7.626], [1.784, 2.838, 13.278], [2.251, 5.004, 8.5], [7.91, 5.144, 7.95], [6.433, 7.847, 13.49], [3.472, 9.816, 7.981], [0.941, 8.882, 11.557], [4.779, 1.148, 16.327], [3.759, 9.655, 15.673], [1.432, 9.563, 23.996], [5.462, 6.298, 16.388], [5.539, 6.22, 19.89], [1.739, 0.45, 14.37], [3.25, 4.569, 18.313], [6.675, 6.065, 23.999], [3.017, 9.596, 20.224], [5.714, 8.174, 18.109], [1.747, 7.813, 22.179], [9.49, 9.568, 23.946], [9.486, 6.072, 23.954], [5.575, 9.472, 20.222], [0.308, 9.501, 20.05], [5.527, 0.815, 23.568], [4.277, 4.322, 21.986], [8.119, 6.068, 22.477], [6.231, 10.189, 16.701], [4.422, 7.848, 19.804], [4.277, 0.815, 21.981], [7.003, 4.317, 22.183], [1.818, 6.103, 18.685], [7.002, 0.816, 22.183], [8.347, 8.14, 18.228], [4.233, 6.075, 23.944], [8.411, 6.052, 20.236], [8.399, 2.518, 20.275], [5.531, 4.317, 23.571], [4.358, 0.677, 19.922], [7.001, 7.817, 22.186], [4.431, 4.5, 19.905], [1.75, 0.815, 22.179], [9.529, 0.817, 21.993], [9.489, 2.566, 23.948], [6.676, 9.567, 23.999], [1.748, 4.319, 22.173], [2.865, 9.564, 22.463], [4.234, 9.568, 23.936], [9.867, 0.867, 19.836], [1.649, 9.422, 18.504], [0.284, 0.815, 23.574], [9.528, 4.319, 21.994], [5.527, 7.816, 23.572], [1.887, 8.207, 14.488], [0.285, 4.316, 23.575], [8.528, 0.719, 18.147], [0.282, 7.814, 23.577], [3.572, 0.774, 18.043], [1.431, 6.062, 23.997], [8.335, 9.61, 20.36], [1.432, 2.569, 23.99], [2.912, 2.277, 15.852], [3.429, 2.55, 20.221], [7.311, 2.519, 18.399], [2.868, 6.067, 22.466], [8.117, 9.567, 22.475], [4.234, 2.568, 23.935], [9.808, 4.292, 19.855], [6.676, 2.566, 23.995], [8.683, 4.04, 18.119], [6.047, 2.616, 16.758], [8.119, 2.566, 22.474], [9.638, 7.779, 19.83], [2.866, 2.568, 22.461], [0.677, 4.498, 18.014], [6.112, 3.884, 19.145], [9.53, 7.814, 21.993], [0.466, 2.662, 20.017], [5.287, 8.277, 16.1], [7.03, 9.683, 18.783], [4.276, 7.815, 21.983], [9.755, 8.481, 14.544], [0.263, 2.544, 15.316], [6.96, 8.55, 14.866], [0.377, 6.135, 15.411], [7.071, 6.02, 18.127], [7.817, 4.852, 15.698], [9.502, 2.748, 12.212], [5.838, 2.992, 10.627], [0.822, 0.799, 18.407], [2.033, 2.614, 18.294], [3.069, 7.787, 18.249], [8.773, 10.069, 15.689], [0.42, 6.0, 20.136], [6.116, 1.085, 19.134], [3.146, 7.324, 12.511], [9.884, 4.412, 16.169], [0.536, 7.692, 18.305], [3.051, 6.151, 20.355], [5.881, 4.592, 14.888], [8.998, 4.911, 11.958]]}, "structure_after_r2SCAN": {"cell_angstrom": [10.5, 10.5, 29.0], "elements": "O O O O Si Si O Si Si Si Si O O Si O O O O Si O O O Si O O O Si Si O Si Si Si Si O O O O Si O O O Si O Si O O O O Si O O O O O O Si Si O Si O O O O O Si O O O O Si O O Hf O O O O O O O O O O O O O O Hf O Hf O Hf O O Hf O O O O O Hf Hf O Hf O O O O O Hf O Hf Hf Hf O Hf O Hf O Hf O O O O O O Hf Hf Hf O Hf O O O Hf Hf Hf O O O O Hf Hf O O O O O Nd O Nd Nd O Dy O Nd O O Nd Dy O O Nd O", "tags": "11100110101111110100100100100100010101110111101110000011010011101010010111211112112221122211221212112121222222211222121212121112221211212112111211111111111111111111", "positions_angstrom": [[10.46, 9.617, 9.418], [6.369, 8.967, 12.106], [3.862, 3.222, 11.461], [1.158, 9.436, 7.078], [10.282, 9.322, 7.885], [8.015, 6.156, 11.631], [3.848, 9.661, 12.516], [3.871, 9.848, 6.393], [1.366, 2.375, 14.487], [7.702, 5.45, 6.344], [3.684, 0.197, 9.292], [4.874, 10.06, 10.15], [7.178, 6.649, 12.945], [0.209, 7.619, 14.233], [5.93, 0.988, 11.949], [10.256, 4.585, 9.089], [6.388, 6.367, 6.145], [-0.04, 1.084, 11.254], [8.786, 3.986, 8.737], [4.925, 8.612, 6.223], [1.619, 4.509, 11.024], [4.45, 1.598, 8.714], [5.206, 7.167, 6.906], [0.66, 9.984, 16.138], [5.641, 7.363, 8.471], [8.546, 9.056, 5.305], [5.172, 10.025, 11.75], [4.771, 2.083, 7.201], [7.656, 3.997, 5.61], [1.131, 5.2, 9.67], [1.164, 9.407, 5.467], [3.706, 4.853, 7.801], [9.131, 0.048, 5.708], [4.907, 4.897, 8.972], [3.899, 6.18, 6.865], [8.112, 3.309, 10.03], [9.299, 10.493, 7.337], [0.066, 7.546, 11.296], [5.012, 1.669, 14.266], [4.86, 7.475, 13.806], [9.624, 7.906, 7.424], [1.773, 9.976, 14.982], [4.329, 6.869, 10.699], [2.69, 4.025, 12.185], [6.707, 3.221, 12.782], [0.422, 7.996, 5.059], [2.27, 0.344, 10.057], [6.804, 5.84, 10.508], [5.439, 6.346, 9.724], [3.931, 3.467, 6.969], [6.352, 2.299, 7.069], [4.395, 0.877, 6.158], [0.125, 0.099, 5.001], [2.744, 9.601, 5.208], [7.776, 1.175, 13.951], [0.772, 10.391, 10.614], [9.46, 7.758, 5.788], [3.297, 5.218, 13.094], [7.792, 2.586, 6.415], [8.871, 6.288, 5.568], [8.971, 7.393, 11.072], [0.905, 6.772, 10.114], [0.49, 6.884, 12.742], [8.246, 1.367, 5.426], [6.354, 1.738, 13.399], [8.867, 2.793, 7.626], [1.674, 3.098, 13.066], [2.251, 5.004, 8.5], [7.91, 5.144, 7.95], [6.358, 7.967, 13.376], [3.472, 9.816, 7.981], [0.877, 8.983, 11.515], [4.395, 1.481, 16.185], [3.337, 10.015, 15.477], [0.817, 10.029, 23.604], [4.808, 6.617, 16.203], [4.965, 6.65, 19.541], [1.398, 0.774, 14.077], [2.662, 5.012, 17.921], [6.06, 6.531, 23.607], [2.437, 10.038, 19.897], [5.231, 8.546, 17.796], [1.132, 8.278, 21.788], [8.875, 10.034, 23.555], [8.871, 6.538, 23.562], [5.008, 9.983, 19.82], [-0.244, 9.991, 19.697], [4.912, 1.281, 23.176], [3.662, 4.788, 21.594], [7.504, 6.534, 22.085], [5.804, 10.48, 16.33], [3.867, 8.28, 19.431], [3.662, 1.281, 21.589], [6.388, 4.783, 21.792], [1.248, 6.565, 18.233], [6.387, 1.282, 21.791], [7.864, 8.666, 17.753], [3.618, 6.541, 23.552], [7.845, 6.541, 19.827], [7.754, 2.948, 19.895], [4.916, 4.782, 23.179], [3.754, 1.104, 19.541], [6.386, 8.283, 21.794], [3.839, 4.965, 19.507], [1.135, 1.281, 21.787], [8.914, 1.282, 21.601], [8.874, 3.032, 23.556], [6.061, 10.033, 23.607], [1.132, 4.785, 21.782], [2.25, 10.03, 22.071], [3.619, 10.034, 23.544], [9.26, 1.313, 19.458], [1.128, 9.944, 18.162], [-0.331, 1.28, 23.182], [8.913, 4.785, 21.602], [4.912, 8.282, 23.18], [1.657, 8.485, 14.284], [-0.33, 4.781, 23.183], [7.913, 1.176, 17.811], [-0.333, 8.28, 23.186], [2.838, 1.015, 17.745], [0.816, 6.527, 23.606], [7.755, 10.052, 19.965], [0.817, 3.034, 23.598], [2.442, 2.608, 15.685], [2.846, 2.996, 19.806], [6.757, 2.991, 18.01], [2.252, 6.532, 22.074], [7.502, 10.033, 22.083], [3.619, 3.033, 23.543], [9.257, 4.752, 19.478], [6.061, 3.032, 23.603], [8.131, 4.472, 17.759], [5.568, 3.143, 16.304], [7.504, 3.032, 22.082], [9.095, 8.258, 19.438], [2.251, 3.034, 22.069], [0.093, 4.886, 17.67], [5.524, 4.321, 18.75], [8.914, 8.279, 21.601], [-0.132, 3.09, 19.668], [4.846, 8.59, 15.79], [6.458, 10.13, 18.38], [3.661, 8.281, 21.591], [9.495, 8.643, 14.178], [-0.167, 2.937, 14.78], [6.731, 8.666, 14.798], [0.16, 6.481, 15.349], [6.55, 6.428, 17.785], [7.34, 5.492, 15.546], [9.29, 2.722, 12.363], [5.832, 3.054, 10.566], [0.147, 1.25, 17.96], [1.449, 3.042, 17.948], [2.533, 8.257, 17.877], [8.514, 10.062, 15.6], [-0.143, 6.462, 19.711], [5.32, 1.523, 18.343], [3.003, 7.495, 12.386], [9.359, 4.822, 15.797], [-0.004, 8.198, 17.943], [2.457, 6.616, 19.944], [5.354, 4.986, 14.69], [8.931, 4.938, 12.064]]}, "notes_on_the_results": {"known_limit": "Where our DFT code holds a lanthanide's 4f shell in the core, it uses pslibrary's PAW files with an added f projector. That projector was set by agreement with VASP, so a repeat in VASP isn't wholly independent. "}, "run_times": ["melt and quench of 2 cells with the learned potential PET-MAD, 64 runs (164 atoms): 2,217 to 6,336 s each on 4 vCPUs (AMD EPYC, Intel Xeon).", "r²SCAN relaxation in our DFT code, 128 runs (164 atoms): 153 to 1,060 s each on 16 vCPUs (AMD EPYC, Intel Xeon).", "HSE06 single point in our DFT code, 4 runs (164 atoms): 430 to 1,171 s each on 16 vCPUs (AMD EPYC, Intel Xeon)."]}